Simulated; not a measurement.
{"formula": "Li2Ba2CeSe5", "space_group": "C2/m", "property": "spin–orbit splittings at the band edges", "method": {"name": "r²SCAN with spin–orbit coupling", "program": "dft", "known_error": "In our tests on 11 semiconductors with no atom heavier than tellurium, r²SCAN's split-off energies were typically 5% under the measured ones (in Carrier and Wei, arXiv:cond-mat/0403409), while its gaps are usually too narrow, and its spin splittings have had only one test against measurement (Sakano et al., arXiv:1205.3005)."}, "notes": ["The bands, and so the gap, were made self-consistent with spin–orbit coupling, with no atom moved.", "The crystal has an inversion, which with time reversal keeps every level twofold, so no band's spins are split.", "Coordinates of k are in the reciprocal axes of the conventional cell.", "The remaining notes are on the crystal's structure and ground state.", "r²SCAN leaves the 4f electron of trivalent Ce at the Fermi level, which can make an insulator a metal. A partly filled 4f shell has several states in r²SCAN, and a calculation can end in one that is up to 0.1 eV per atom above the lowest."], "caution": "Some of these results are doubtful; see the notes after them.", "structure": {"cell": {"a": 14.129, "b": 4.354, "c": 10.048, "beta": 118.34}, "sites": [["Li", "4i", 0.4273, 0, 0.6765], ["Ba", "4i", 0.1713, 0, 0.7147], ["Ce", "2a", 0, 0, 0], ["Se", "2d", 0, 0.5, 0.5], ["Se", "4i", 0.1584, 0, 0.3039], ["Se", "4i", 0.3912, 0, 0.0641]], "relaxed_in": "r²SCAN+rVV10", "starting_structure": "a guess, made by putting other elements into another crystal's structure, and relaxing or resizing it with learned potentials"}, "values": {"r²SCAN_gap_without_the_coupling_eV": 0.88, "r²SCAN_gap_with_the_coupling_eV": 0.72, "valence_top_at": "Γ", "conduction_bottom_at": "near k = (0, 0.5, 0)", "valence_spin_splitting_meV": 0, "valence_spin_splitting_coefficient_α_eV_Å": 0, "conduction_spin_splitting_meV": 0, "conduction_spin_splitting_coefficient_α_eV_Å": 0}, "ground_state": {"method": "r²SCAN+rVV10", "program": "dft", "energy_above_hull_meV_per_atom": 0, "magnetic_order": "none"}, "notes_on_the_results": {"notes": ["Without the coupling, the valence edge at Γ has three levels within 158 meV. With it, the second pair of levels there lies 73 meV lower than the first, and the third 329 meV lower. The closest fit to one threefold level has a split-off energy of 272 meV. That doesn't count as a value, since without the coupling another level lies only 284 meV beyond them, and may be among those pairs.", "Without the coupling, the conduction edge isn't a threefold level that lies clear of the other bands, so it gets no split-off energy.", "The remaining notes are on the crystal's structure and ground state.", "At its size, the gap in r²SCAN+rVV10 is typically 20 to 40% too narrow, by our tests, and can be under half the real one.", "Its Ce comes out tetravalent, with no moment, which is doubtful in a compound without N, O, F or Cl: in our tests Ce was trivalent in all 30 such compounds that had a gap and a measured structure, though most of their formulas ask for that. So the real crystal, if it exists, may have moments on Ce, and then a narrower gap or none, whatever the method's usual error."]}, "run_times": {"this_property": ["r²SCAN single point, 2 runs (10 atoms): 10 s (36 k-points) and 24 s (144 k-points) on 4 vCPUs (Intel Xeon).", "r²SCAN single point with band energies, 2 runs (10 atoms, 108 k-points): 6 s (bands at 51 k-points) and 24 s (bands at 141 k-points) on 16 vCPUs.", "r²SCAN+SOC single point with band energies (10 atoms, 72 k-points, with a search for the band edges over many further k-points): 14 s on 16 vCPUs (AMD EPYC).", "Together these used 14 vCPU-minutes."]}}